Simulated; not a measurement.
{"formula": "SrScAsH2", "space_group": "Cmcm", "property": "electric field gradients and quadrupole couplings", "method": {"name": "r²SCAN", "program": "dft", "known_error": "In our tests on 74 crystals, 83 quadrupole couplings of various elements lay typically 10% from the measured ones, and within 25% four times in five, though small ones can be far off."}, "notes": ["The gradients are for atoms at rest. Vzz is the tensor's principal value of largest size. A coupling is the size of eQVzz/h, for the isotope's tabulated quadrupole moment Q (Stone, IAEA, INDC(NDS)-0833, 2021).", "Our tests had no ²H."], "caution": "Some of these results are doubtful; see the notes after them.", "structure": {"cell": {"a": 3.881, "b": 11.966, "c": 7.352}, "sites": [["Sr", "4c", 0, 0.2692, 0.25], ["Sc", "4a", 0, 0, 0], ["As", "4c", 0, 0.5442, 0.25], ["H", "8f", 0, 0.1669, 0.5578]], "relaxed_in": "r²SCAN", "starting_structure": "a calculated one from the Alexandria database"}, "values": {"sites": {"Sr": {"Vzz_1e21_V_per_m2": 0.4, "asymmetry": 0.12, "isotope": "87Sr", "quadrupole_coupling_size_MHz": 2.95, "highest_NQR_line_MHz": 0.491}, "Sc": {"Vzz_1e21_V_per_m2": -0.46, "asymmetry": 0.09, "isotope": "45Sc", "quadrupole_coupling_size_MHz": 2.43, "highest_NQR_line_MHz": 0.521}, "As": {"Vzz_1e21_V_per_m2": 4.01, "asymmetry": 0.14, "Vzz_axis": "along b", "isotope": "75As", "quadrupole_coupling_size_MHz": 30.1, "highest_NQR_line_MHz": 15.1}, "H": {"Vzz_1e21_V_per_m2": 0.27, "asymmetry": 0.03, "isotope": "2H", "quadrupole_coupling_size_MHz": 0.019, "highest_NQR_line_MHz": 0.014}}}, "ground_state": {"method": "r²SCAN", "program": "dft", "energy_above_hull_meV_per_atom": 0, "magnetic_order": "none"}, "notes_on_the_results": {"notes": ["By Löwdin's projections, As's p orbital along the axis of Vzz holds 1.36 electrons, and the two across it 1.38 each on average. These counts move charge from anions to cations, so they compare only between sites with like neighbours, and to about 0.03 electron. In our tests an imbalance of under 0.2 electron followed the gradient poorly.", "At Sr, Sc and H, a coarser mesh of k-points may change the gradient by up to a quarter, or by 0.04 × 10²¹ V/m² where it is small.", "The remaining notes are on the crystal's structure and ground state.", "The ground state's bands, in r²SCAN, touch or overlap only slightly, and that functional can close a real gap."]}, "run_times": {"this_property": ["r²SCAN single point with electric field gradients, 2 runs (10 atoms): 9 s (1,080 k-points) and 17 s (2,400 k-points) on 16 vCPUs (AMD EPYC).", "r²SCAN single point (10 atoms, 540 k-points): 34 s on 4 vCPUs (Intel Xeon).", "Together these used 9.2 vCPU-minutes."]}}